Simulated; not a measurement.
{"formula": "AgAuGa2Te4", "space_group": "I-4", "property": "electronic permittivity and Born charges", "method": {"name": "HSE06 perturbation theory, with the ions held, on the structure from r²SCAN+rVV10", "program": "dft", "known_error": "In our tests of HSE06 on 19 crystals without moments, the electronic permittivity was typically 2% from the measured one, and at worst 35% too low."}, "notes": ["The structure's stability wasn't tested in HSE06.", "The remaining notes are on the crystal's structure and ground state.", "The ground state's two gaps alone don't show whether spin–orbit coupling has inverted the bands.", "r²SCAN+rVV10 puts Cu's and Ag's filled d levels too high, so such a compound's gap is typically 0.6 to 1.1 eV too narrow, and can close.", "With spin–orbit coupling a gap in r²SCAN+rVV10 is usually too narrow, unless the bands are inverted, so it needn't be nearer the real one than the gap without."], "caution": "Some of these results are doubtful; see the notes after them.", "structure": {"cell": {"a": 6.271, "c": 12.132}, "sites": [["Ag", "2a", 0, 0, 0], ["Au", "2c", 0, 0.5, 0.25], ["Ga", "2b", 0, 0, 0.5], ["Ga", "2d", 0, 0.5, 0.75], ["Te", "8g", 0.2358, 0.2479, 0.6259]], "relaxed_in": "r²SCAN+rVV10", "starting_structure": "a calculated one from the Open Quantum Materials Database"}, "values": {"electronic_permittivity": null, "refractive_index": null, "principal_refractive_indices": null, "birefringence": null, "reflectance_below_the_gap": null, "electronic_polarisability_Å3_per_formula_unit": null, "electronic_permittivity_tensor": null, "born_charges_e": null}, "ground_state": {"method": "r²SCAN+rVV10", "program": "dft", "energy_above_hull_meV_per_atom": 21, "magnetic_order": "none"}, "notes_on_the_results": {"notes": ["The numbers that follow are only as calculated, and are too unsure to count as results. The response to a field didn't converge with the k-points of our usual mesh, and no finer one was run.", "Electronic permittivity ε∞, with the ions held: 9.27 in the plane of a and b and 9.28 along c, with a mean of 9.27. Well below the gap and above the vibrations, the mean gives a refractive index of 3.045, and the birefringence is 0.002, with the higher index for a field along c.", "Born charges in e, as means over directions: Ag +1.11, Au +1.52, Ga1 +2.63 (principal values +2.45, +2.45 and +3.00), Ga2 +2.65, Te −1.98 (principal values −2.72, −1.76 and −1.45).", "Where the gap without exact exchange is narrow or closed, as it is here, HSE06's electronic permittivity can be far off.", "Spin–orbit coupling more than halves the gap in r²SCAN+rVV10, so these values, which leave it out, may be far off."]}, "run_times": {"this_property": ["HSE06 single point (8 atoms, 32 k-points): 20 s on 16 vCPUs (AMD EPYC).", "HSE06 DFPT permittivity and Born charges with their ground state (8 atoms, 32 k-points): 13 min on 16 vCPUs (AMD EPYC).", "Together these used 3.4 vCPU-hours."]}}